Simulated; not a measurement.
{"formula": "Cs2NiAuO4", "space_group": "Fdd2", "property": "altermagnetism and spin splitting", "method": {"name": "r²SCAN+U+rVV10 (U = 2.4 eV on Ni)", "program": "dft", "known_error": "Its classing of a given order agreed with a second analysis for all 137 antiferromagnets in our tests, so it is as sure as the calculated order and structure."}, "notes": ["The values leave out spin–orbit coupling.", "The remaining notes are on the crystal's structure and ground state.", "In our tests on oxides, the gap in r²SCAN with a U missed measured ones by 0.5 eV on average, and was about as often too wide as too narrow.", "r²SCAN+U+rVV10 can choose the wrong magnetic order, or give one to a crystal that really has none.", "With a U, an order of the d orbitals can distort a crystal far more than it really does."], "values": {"is_altermagnet": false, "largest_spin_moment_within_a_sphere_μB": 0.79, "best_other_order_less_best_altermagnet_meV_per_magnetic_atom": -2.6}, "structure": {"cell": {"a": 5.703, "b": 13.971, "c": 19.517}, "sites": [["Cs", "8a", 0, 0, 0], ["Cs", "8a", 0, 0, 0.3326], ["Ni", "8a", 0, 0, 0.1656], ["Au", "8a", 0, 0, 0.6665], ["O", "16b", 0.0178, 0.342, 0.4137], ["O", "16b", 0.0246, 0.1619, 0.4188]], "relaxed_in": "r²SCAN+U+rVV10 (U = 2.4 eV on Ni)", "starting_structure": "a calculated one from the Alexandria database"}, "ground_state": {"method": "r²SCAN+U+rVV10", "program": "dft", "energy_above_hull_meV_per_atom": 109, "magnetic_order": "antiferromagnetic"}, "notes_on_the_results": {"notes": ["In the calculated order, spins are opposed in all of the Ni–Ni pairs at 5.70 Å and in 3/4 at 6.17 Å. The real crystal's pattern can be another.", "It isn't an altermagnet, since a translation takes one spin's atoms to the other's, which makes the two spins' bands the same at every k-point. Of the orders that were searched, the best altermagnet lies 2.6 meV per Ni higher. That compares the best order of each sort on the structure and k-points of the search's rougher runs, and so leaves out what each gains by relaxing.", "The remaining notes are on the crystal's structure and ground state.", "The crystal's structure is within 0.1 Å of space group Fddd.", "The crystal's relaxation began in space group Fddd with 16 atoms in the primitive cell, and didn't keep that symmetry."]}}